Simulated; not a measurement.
{"formula": "LaV2Al20", "space_group": "Fd-3m", "property": "surface energy and work function", "of": {"face": "(1 1 0)", "termination": "half a plane of VAl, with 2 Al at 0.19 Å beneath it as cut"}, "method": {"name": "r²SCAN on a slab", "program": "dft", "known_error": "In our r²SCAN tests, work functions were 0.2 eV too low on average and up to 0.7 (37 faces of 16 crystals), and five elements' mean surface energies within 21% of measurement; compounds' are untested."}, "notes": ["The surface stress is rough: in our test on one face of a metal, it went from 0.8 to 1.9 N/m with the mesh and the thickness.", "The cut leaves half of one plane on each side, and a face that ends in a whole plane can have very different values.", "The slab is bare and stoichiometric. A learned potential (PET-OMat) chose its cut and starting positions, from which r²SCAN relaxed it. A reconstruction may have been missed, and no other thickness was tried."], "values": {"surface_energy_J_per_m2": 1.37, "work_function_eV": 4.27, "tensile_surface_stress_averaged_over_directions_N_per_m": 1.8, "outer_atoms_move_out_from_slab_middle_A": {"V": -0.17, "Al": -0.29}}, "structure": {"origin_choice": 2, "cell": {"a": 14.488}, "sites": [["La", "8a", 0.125, 0.125, 0.125], ["V", "16d", 0.5, 0.5, 0.5], ["Al", "16c", 0, 0, 0], ["Al", "48f", 0.4874, 0.125, 0.125], ["Al", "96g", 0.0584, 0.0584, 0.3268]], "relaxed_in": "r²SCAN", "starting_structure": "a measured one from the Crystallography Open Database", "slab": {"atoms": 92, "thickness_A": 10.2, "surface_cell": {"a": 10.24, "b": 14.49, "gamma": 90.0}}}, "ground_state": {"method": "r²SCAN", "program": "dft", "energy_above_hull_meV_per_atom": 0, "magnetic_order": "none"}, "notes_on_the_results": {"notes": ["The cut breaks 37.7 Al–Al (2.70 to 3.11 Å), 8.1 V–Al (2.57 to 2.78 Å) and 6.7 La–Al (3.14 to 3.23 Å) bonds per nm², for the two new faces together.", "Another cut of this face gives 1.3 J/m², as the mean of its two sides."]}, "run_times": {"this_property": ["The learned potential PET-OMat, first guess at the structure, which DFT may not use (46 atoms): 13 s on 4 vCPUs (AMD EPYC).", "The learned potential PET-OMat, screening and relaxations of candidate slabs, 4 runs: from 66 s (at most 112 atoms, 1 face) to 4.2 min (at most 200 atoms, 4 faces) on 16 vCPUs (AMD EPYC), summing to 8.8 min.", "r²SCAN relaxation in a fixed cell, 6 runs (92 atoms, cell with vacuum): from 47 s (16 k-points, 5 steps) to 3.1 min (16 k-points, 9 steps) on 16 vCPUs (AMD EPYC), summing to 8.6 min.", "r²SCAN single point, 9 runs: from 46 s (92 atoms, 36 k-points, cell with vacuum) to 1.8 min (46 atoms, 312 k-points) on 16 vCPUs (AMD EPYC), summing to 11 min.", "Together these used 7.6 vCPU-hours.", "These runs were for 6 cuts of its faces together."]}}